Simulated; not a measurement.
{"formula": "NiIr3Si2", "space_group": "P-4m2", "property": "plasma frequency and Fermi velocity", "method": {"name": "r²SCAN", "program": "The DFT code and BoltzTraP2 26.3.1", "known_error": "In our tests on 28 metals, its plasma frequencies missed the measured ones by 13% in the median and were mostly too high, most of all in the magnets Fe and FeSn, at 1.7 and 2.6 times the measured."}, "notes": ["BoltzTraP2 interpolated the bands from 224 irreducible k-points. The sums over the Fermi surface are at 300 K, without spin–orbit coupling. The plasma frequency is Drude's, unscreened. All electrons are taken to have one mean free path λ, which isn't calculated. Correlations that make electrons heavier are left out."], "structure": {"cell": {"a": 3.913, "c": 5.553}, "sites": [["Ni", "1a", 0, 0, 0], ["Ir", "1b", 0.5, 0.5, 0], ["Ir", "1c", 0.5, 0.5, 0.5], ["Ir", "1d", 0, 0, 0.5], ["Si", "2g", 0, 0.5, 0.248]], "relaxed_in": "r²SCAN", "starting_structure": "a calculated one from the Open Quantum Materials Database"}, "values": {"plasma_frequency_eV": 6.88, "rms_fermi_velocity_1e5_m_per_s": 6.97, "resistivity_times_mean_free_path_1e-16_ohm_m2": 8.0, "lowest_plasma_frequency_eV": 6.41, "highest_plasma_frequency_eV": 7.09, "resistivity_times_mean_free_path_along_best_axis_1e-16_ohm_m2": 7.48, "resistivity_times_mean_free_path_along_worst_axis_1e-16_ohm_m2": 9.28}, "ground_state": {"method": "r²SCAN", "program": "dft", "energy_above_hull_meV_per_atom": 34, "magnetic_order": "none"}, "notes_on_the_results": {"notes": ["The plasma frequency is 7.09 eV in the ab plane and 6.41 along c, with a root mean square of 6.88. On their own k-mesh, these sums have 0.53 states per eV and atom at the Fermi level.", "The resistivity times λ is 7.48 × 10⁻¹⁶ Ω m² in the ab plane and 9.28 along c, with a harmonic mean of 8.00."]}, "run_times": {"this_property": ["r²SCAN single point with band energies, 3 runs (6 atoms, 490 k-points): from 14 s (bands at 100 k-points) to 24 s (bands at 320 k-points) on 4 vCPUs (AMD EPYC), summing to 53 s.", "BoltzTraP2, band interpolation and Boltzmann transport, 2 runs (6 atoms, 7 bands): 19 s (224 irreducible k-points) and 21 s (100 irreducible k-points) on 4 vCPUs (AMD EPYC).", "Together these used 6.2 vCPU-minutes."]}}